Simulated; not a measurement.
{"formula": "BaIrN", "space_group": "P4_2/mmc", "property": "optical response and colour of a metal", "method": {"name": "r²SCAN", "program": "dft", "known_error": "In our tests on 21 metals, its reflectance near 633 nm missed the measured one by 4 percentage points in the median, but by 19 to 28 in copper, TiN and AuAl₂, and in an earlier test by 38 in VN."}, "notes": ["The spectrum is that of independent particles, without local fields or spin–orbit coupling. The free electrons' damping isn't calculated, but taken as 0.1 eV. The transitions between bands are smeared by 0.1 eV, and their lifetimes, which would smooth peaks and dips, are left out.", "The lowest plasmon is taken as the first energy at which ε₁ rises through zero with an ε₂ under 2, or under 5 if that zero is sharp. The strongest peak of energy loss can lie far higher. Over 8 eV ε₁ often grazes zero, so the plasmon can be many eV wide, and another zero could have counted. Its energy hasn't been tested against measurement."], "structure": {"cell": {"a": 3.777, "c": 8.717}, "sites": [["Ba", "2e", 0, 0, 0.25], ["Ir", "2b", 0.5, 0.5, 0], ["N", "2c", 0, 0.5, 0]], "relaxed_in": "r²SCAN", "starting_structure": "a calculated one from the Open Quantum Materials Database"}, "values": {"unscreened_plasma_energy_of_free_electrons_eV": 5.21, "least_unscreened_plasma_energy_over_polarisations_eV": 2.1, "polarisation_of_plasmon_and_onset": "across c", "lowest_plasmon_eV": 11.41, "interband_onset_eV": null, "reflectance_percent": {"450 nm": 36, "550 nm": 41, "633 nm": 55, "650 nm": 58}, "permittivity_at_633_nm": {"ε1": -1.6, "ε2": 4.7}, "dip_in_reflectance": {"wavelength_nm": 480, "reflectance_percent": 36}, "interband_ε2": {"0.5 eV": 12, "0.75 eV": 7.6, "1 eV": 6.6, "1.25 eV": 8.6, "1.5 eV": 8.9, "2 eV": 4.2, "3 eV": 7.6, "5 eV": 3.9}, "plasmonic_quality_−ε1/ε2_at_633_nm": 0.34, "colour_CIELAB": {"L*": 71, "a*": 4, "b*": 7, "C*": 8}, "sunlight_absorbed_by_an_opaque_piece_percent": 46, "daylight_through_a_10_nm_film_percent": 49, "width_of_hyperbolic_range_eV": 0.63, "absorption_of_a_small_sphere_in_water_um2_per_um3": {"400 to 700 nm": 28, "700 to 1350 nm": 4.7}, "mean_interband_ε2_from_800_to_2500_nm": 8.3}, "ground_state": {"method": "r²SCAN", "program": "dft", "energy_above_hull_meV_per_atom": 47, "magnetic_order": "none"}, "notes_on_the_results": {"notes": ["A reflectance is a flat surface's at normal incidence, and the colour is that of its mirror reflection in daylight. They and ε are means over polarisations. The film is free-standing, and the sunlight is AM1.5G. The sphere is far smaller than the wavelength, and a value for a range is a mean over photon energy. The dip is the lowest clear local minimum from 390 to 750 nm, and its place is only rough.", "The crystal is so anisotropic that the film is calculated from the whole tensor of ε, and not from its mean. The film's value is the daylight that passes through flat grains which are much wider than the wavelength, averaged over all their orientations, for unpolarised light that falls face on. A single crystal 10 nm thick would pass 45 to 54%, depending on its orientation. A film whose grains are far smaller than its thickness would pass 50%, by Bruggeman's effective medium. We haven't tested either model of the grains against a measured film, and grains of a size between them can give a value outside both.", "The free electrons' plasma energy is 5.21 eV (6.2 across c and 2.1 along c). The plasmon is given for light polarised across c, where the crystal conducts best. That polarisation's ε₁ first rises through zero at 3.84 eV, but with an ε₂ of 3.6 that is too damped to count as a plasmon. With such a loss a zero counts only if its width is under a fifth of its energy, and this one's width is more than that energy. The lowest zero that is sharp, or has little loss, is the plasmon at 11.41 eV.", "Up to 8 eV, the mean ε₂ of the transitions between bands has local peaks of 9.7 at 1.4 eV and 7.6 at 2.9 eV. For light polarised across c, the ε₂ of the transitions between bands is already over 1 at 0.3 eV, the lowest energy that is looked at, so no onset is given. A clear window, in which it stays under 1 just above the plasmon, is looked for only where the plasmon lies under 5 eV.", "At 633 nm, by axis, ε is −6.5 + 4.4i across c and 8.0 + 5.4i along c. Depending on the polarisation, it reflects 69% across c and 28% along c, a contrast of 40 points by the unrounded values.", "Between 0.5 and 5 eV, a small sphere of it in water absorbs with its most prominent peak at 2.04 eV, where its cross-section for each volume is 34 μm² per μm³ and ε is −4.1 + 4.5i for the polarisation that absorbs most. By 5 eV that cross-section has risen further, to 53. The sphere's plasmon needs ε₁ near −3.5 and a small ε₂.", "From 1.39 eV to 2.02 eV the crystal is hyperbolic: ε₁ is negative for one polarisation and positive for another, and in both larger in size than ε₂. The loss matters least at 1.75 eV, where ε is −11 + 7.0i across c and 9.8 + 5.9i along c. Its lower end is set by the negative ε₁, and just beyond it ε is −15 + 15i across c. Its upper end is set by the negative ε₁, and just beyond it ε is −4.4 + 4.4i across c. The next widest such range is from 0.74 to 1.30 eV.", "The remaining notes are on the crystal's structure and ground state.", "The crystal lies 47 meV per atom above another structure of this formula, one from our own calculations in space group P4/mmm."]}, "run_times": {"this_property": ["r²SCAN single point with independent-particle optics (6 atoms, 486 k-points, 90 bands, k·p interpolation between the k-points): 61 s on 4 vCPUs (AMD EPYC)."]}}